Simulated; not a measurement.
{"formula": "Mg2RhIr", "space_group": "Fm-3m", "property": "Mössbauer parameters", "of": {"nucleus": "193Ir"}, "method": {"name": "r²SCAN", "program": "dft", "known_error": "In our tests its isomer shifts missed 7 measured ones by 0.12 mm/s on average, of a range of 2.5, but none was in an alloy."}, "notes": ["The parameters are for atoms at rest. They are calculated with harder PAW data than usual. Velocities are for the γ ray of 73 keV.", "The isomer shift is against Ir metal, from the density at the nucleus by a straight line that is fitted to the measured shifts of 7 sites. So few sites make the known error itself unsure, and five of them are complex ions, which we calculated in salts of our own choice.", "The values leave out spin–orbit coupling."], "values": {"sites": {"Ir": {"isomer_shift_mm_per_s": -0.13, "quadrupole_splitting_mm_per_s": 0}}}, "structure": {"cell": {"a": 6.182}, "sites": [["Mg", "8c", 0.25, 0.25, 0.25], ["Rh", "4a", 0, 0, 0], ["Ir", "4b", 0.5, 0.5, 0.5]], "relaxed_in": "r²SCAN", "starting_structure": "a calculated one from the Alexandria database"}, "ground_state": {"method": "r²SCAN", "program": "dft", "energy_above_hull_meV_per_atom": 52, "magnetic_order": "none"}, "notes_on_the_results": {"notes": ["By Löwdin's projections, Ir's d orbitals hold 8.63 electrons. These counts move charge from anions to cations, so they compare only between sites with like neighbours, and to about 0.03 electron."]}, "run_times": {"this_property": ["r²SCAN single point with electric field gradients, 2 runs (4 atoms, 800 eV cutoff): 27 s (19×19×19 k-mesh) and 60 s (26×26×26 k-mesh) on 4 vCPUs (Intel Xeon).", "r²SCAN single point (4 atoms, 15×15×15 k-mesh): 11 s on 4 vCPUs (Intel Xeon).", "Together these used 6.5 vCPU-minutes."]}}